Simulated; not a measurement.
{"formula": "VSbSe", "space_group": "C2/m", "property": "orbital make-up of the electronic states", "method": {"name": "r²SCAN+rVV10, with Löwdin's projections of the states", "program": "our DFT code", "known_error": "In our tests on 61 crystals, our DFT code and VASP agreed within 0.05 eV on a centre and 1 point on a share nine times in ten, but another choice of orbitals often changes a share by 10 to 60% of itself, and typically moves a centre by 0.1 eV, or by 0.3 for an early metal's d and 0.7 for a metal's p."}, "notes": ["Our DFT code projects the states on free atoms' orbitals, made orthogonal by Löwdin's method, and our own script averages over energy, so counts and shares are approximate.", "A shell's centre is the mean energy of the middle 80% of its filled states, over all its element's atoms, and its marks are the means around their 10% and 90% points. Its count includes its share of the bonds, so a formally empty shell has one too.", "Energies are from the Fermi level, and states are counted down to −17 eV. A shell may have gaps between its marks, so its centre is a mean and needn't be a level. Weight in a distant band can pull a mark far out, and the centre too.", "Densities of states are of both spins, and are converged to about 5%, except beside narrow peaks and in dips. Those at the Fermi level are averaged over about 0.1 eV, so beside a steep edge they take in its tail.", "The rest of the states lies in shells that aren't named, such as most elements' outer s, or in no orbital, as between the atoms. Most metals' empty p shells aren't projected on, so their neighbours' counts and shares take in part of that weight.", "These states are calculated without spin–orbit coupling, which would split Sb 5p and Se 4p.", "The remaining notes are on the crystal's structure and ground state.", "r²SCAN+rVV10 can give a metal moments that are too large, or that the real one lacks, and can choose the wrong order."], "structure": {"cell": {"a": 14.405, "b": 3.371, "c": 6.92, "beta": 122.98}, "sites": [["V", "4i", 0.2396, 0, 0.3075], ["Sb", "4i", 0.1507, 0, 0.8289], ["Se", "4i", 0.3886, 0, 0.7124]], "relaxed_in": "r²SCAN+rVV10", "starting_structure": "a calculated one from the Alexandria database"}, "values": {"filled_shells": {"V 3d": {"electrons_per_atom": 3.9, "centre_eV": -2.22, "lower_mark_eV": -5.1, "upper_mark_eV": -0.7}, "Sb 5s": {"electrons_per_atom": 1.8, "centre_eV": -9.2, "lower_mark_eV": -11.7, "upper_mark_eV": -4.7}, "Sb 5p": {"electrons_per_atom": 3.3, "centre_eV": -2.93, "lower_mark_eV": -6.7, "upper_mark_eV": -1.0}, "Se 4p": {"electrons_per_atom": 4.4, "centre_eV": -3.7, "lower_mark_eV": -5.3, "upper_mark_eV": -2.0}}, "states_at_the_fermi_level_per_eV_per_atom": 0.38, "mean_states_per_eV_per_atom_in_ranges_from_the_fermi_level": {"−1.5 to 0 eV": 0.49, "−0.3 to 0 eV": 0.12, "0 to 0.3 eV": 0.66, "0 to 1.5 eV": 0.83}, "shares_at_the_fermi_level_percent": {"V 3d": 72, "Sb 5p": 18, "Se 4p": 6, "the rest": 3}, "states_at_the_fermi_level_per_eV_per_atom_of_its_element": {"V 3d": 0.83, "Sb 5s": 0.006, "Sb 5p": 0.21, "Se 4p": 0.071}}, "ground_state": {"method": "r²SCAN+rVV10", "program": "our DFT code", "energy_above_hull_meV_per_atom": 211, "magnetic_order": "antiferromagnetic"}, "notes_on_the_results": {"notes": ["Within 1.5 eV of the Fermi level the density of states, per eV and atom and averaged over about 0.1 eV, is highest (1.16) at +0.60 eV. Within 1.5 eV of the Fermi level it is lowest (0.089) at −0.20 eV."]}, "run_times": {"this_property": ["Our DFT code, r²SCAN+rVV10 single point with density of states (12 atoms, 11×11×11 k-mesh, 20×20×20 k-mesh for the density of states, spin-polarised): 6.2 min on 16 vCPUs (AMD EPYC)."]}}